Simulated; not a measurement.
{"material": "Cmcm HfSi₂(010) on Pa-3 PdSb₂(110)", "family": "joints between two conductors", "design": {"substrate": "PdSb2", "film": "HfSi2", "fit": 1}, "method": "One abrupt interface between two stoichiometric slabs in vacuum, at 0 K, with the film strained to the substrate. Indices are on the axes of each space group's standard setting. Each crystal was relaxed beforehand in r²SCAN+rVV10 in VASP. The learned potential PET-MAD ranked its faces and endings, and with D3 chose the arrangement, and but for magnetic metals and some other magnets set the film's thinning and inner displacements and each slab's far face, which DFT holds as they are. r²SCAN+rVV10 in our DFT code (PAW, 480 eV, dipole correction) relaxed up to 6 Å on each side of the interface, and the same atoms of each slab alone, for up to three pairs of endings. The values are those of the pair with the highest work of separation less the cost of its two cuts, which is the potential's less what the bare slabs gain in DFT.", "check_against_measurements": {"summary": "The works were compared with published values for 30 pairs. The 6 pairs of solid elements, whose values rest on estimated surface energies, were 0.27 J/m² off (root mean square), but the 24 of a metal on a carbide, nitride or boride, mostly measured as liquid drops and then raised by 28% (the median by which the solid metals' calculated surface energies exceed their liquids' measured surface tensions), were 1.3 J/m² too high on average, and their differences hardly beat predicting none (1.15 against 1.26 J/m²). The work functions of 41 faces, nearly all of elements, were 0.31 eV off, and 0.11 eV too low on average. Works between other compounds, and the distance, are unchecked. About a fifth of the library was added after this comparison: most of its magnets, ordered alloys and semimetals, every crystal of over 24 atoms, and those with Pr, Nd or a noble gas.", "properties": {"work of separation": {"bar": "missed, with an error in a change of 1.18 J/m², against a bar of 0.45 and 1.44 for predicting no change", "least_change_taken_as_resolved": "1.45 J/m²"}, "contact potential": {"bar": "missed, with an error in a change of 0.41 eV, against a bar of 0.30 and 0.82 for predicting no change", "least_change_taken_as_resolved": "0.45 eV"}}}, "warnings": ["Nothing tests how far the two crystals would react in time, or whether this interface could be grown. Other faces, endings or oxygen contents can give very different values."], "caution": "Some of these results are doubtful; see the notes after them.", "substrate": {"formula": "PdSb2", "space_group": "Pa-3", "lattice_lengths_A": [6.495, 6.495, 6.495], "face": "(110)", "cells_in_the_ending": 1, "outer_planes_before_relaxing": "Pd₂Sb₂, Sb₂ at 1.1 Å, Pd₂Sb₂ at 2.3 Å", "on_the_relaxed_bare_face": "each element's outermost atom lies at a depth of 0.0 Å for Sb and 0.2 Å for Pd", "bare_work_function_eV": 4.63}, "film": {"formula": "HfSi2", "space_group": "Cmcm", "lattice_lengths_A": [3.649, 14.542, 3.638], "face": "(010)", "cells_in_the_ending": 1, "outer_planes_before_relaxing": "Hf, Si at 0.8 Å, Si at 2.3 Å", "on_the_relaxed_bare_face": "each element's outermost atom lies at a depth of 0.0 Å for Si and 1.0 Å for Hf", "note": "The lattice lengths are the unstrained crystal's, and the bare levels the strained film's.", "bare_work_function_eV": 4.24}, "fit": "9 cells of HfSi₂(010) on 2 of PdSb₂(110), with [103] along [1-11], in 119.3 Å² and 180 atoms; the film is strained by +2.8% and −2.8% in the plane and +0.0% along its normal", "values": {"work_of_separation_J_per_m2": 2.46, "shortest_distance_across_A": 2.39, "contact_potential_eV": -0.39}, "standard_errors": {}, "definitions": {"work_of_separation_J_per_m2": "The energy to part the interface into two relaxed slabs, with the film still strained.", "shortest_distance_across_A": "The shortest distance between an atom of the substrate and one of the film.", "contact_potential_eV": "The film's work function less the substrate's, on the bare faces that join."}, "search": ["the learned potential PET-MAD, with D3's dispersion, relaxed 126 placings of 9 pairs of endings, and has a work of separation of 2.69 J/m² for this one", "PdSb₂ ends, before relaxing and in one cell of its face, in Pd₂Sb₂, Sb₂ at 1.1 Å, Pd₂Sb₂ at 2.3 Å", "HfSi₂ ends, before relaxing and in one cell of its face, in Hf, Si at 0.8 Å, Si at 2.3 Å"], "other_endings": ["in the same DFT with HfSi₂ ending in Si, Hf at 0.8 Å, Si₂ at 2.9 Å, which ranks 0.27 J/m² behind: contact potential −0.31 eV and work of separation 2.11 J/m², with a bare work function of 4.32 eV for HfSi₂ and Si–Pd nearest across (its joined cell's furthest atom, of Pd, moved 1.73 Å; less sure, for a rearranged joined cell and a rearranged bare slab)", "in the same DFT with PdSb₂ ending in Sb, Pd₂Sb₂ at 1.2 Å, Sb₂ at 2.3 Å (the cut goes through a plane of Sb₂, and leaves it partly filled, with Sb), which ranks 0.44 J/m² behind: contact potential −0.38 eV and work of separation 2.04 J/m², with a bare work function of 4.62 eV for PdSb₂ and Si–Pd nearest across (its joined cell's furthest atom, of Si, moved 1.52 Å; less sure, for a rearranged joined cell and a rearranged bare slab)"], "bonding": "shortest distance across 2.39 Å (Si–Pd, the film's atom first); contacts within 1.17 times their covalent radii and 0.7 Å of both atoms' shortest: Si–Pd 2.5 per nm² at 2.39–2.47 Å, Si–Sb 2.5 per nm² at 2.70–2.90 Å, Hf–Pd 6.7 per nm² at 2.76–2.99 Å, Hf–Sb 14.2 per nm² at 2.85–3.64 Å", "structure": {"cell_A": [[6.495, 9.185, 0.0], [-6.495, 9.185, 0.0], [0.0, 0.0, 40.32]], "symbols": "Sb Sb Pd Pd Sb Sb Sb Sb Pd Pd Sb Sb Sb Sb Pd Pd Sb Sb Sb Sb Pd Pd Sb Sb Sb Sb Pd Pd Sb Sb Sb Sb Pd Pd Sb Sb Sb Sb Pd Pd Sb Sb Sb Sb Pd Pd Sb Sb Sb Sb Pd Pd Sb Sb Sb Sb Pd Pd Sb Sb Sb Sb Pd Pd Sb Sb Sb Sb Pd Pd Sb Sb Si Si Hf Si Si Hf Si Si Hf Si Si Hf Si Si Hf Si Si Hf Si Si Hf Si Si Hf Si Si Hf Si Si Hf Si Si Hf Si Si Hf Si Si Hf Si Si Hf Si Si Hf Si Si Hf Si Si Hf Si Si Hf Si Si Hf Si Si Hf Si Si Hf Si Si Hf Si Si Hf Si Si Hf Si Si Hf Si Si Hf Si Si Hf Si Si Hf Si Si Hf Si Si Hf Si Si Hf Si Si Hf Si Si Hf Si Si Hf Si Si Hf Si Si Hf", "substrate_atoms": 72, "positions_from_the_learned_potential_A": [[-0.93, 16.91, 6.67], [-3.56, 9.26, 6.83], [-3.19, 11.48, 8.16], [3.33, 7.04, 8.12], [-0.76, 10.36, 8.04], [1.05, 3.63, 7.93], [-2.38, 13.87, 9.03], [0.78, 6.94, 8.95], [6.47, 9.2, 10.35], [0.04, 4.62, 10.25], [-4.12, 10.35, 10.32], [4.07, 8.08, 10.4], [-0.82, 11.54, 11.43], [2.48, 4.61, 11.38], [3.25, 6.89, 12.6], [-3.25, 11.48, 12.6], [-0.82, 14.91, 12.6], [0.82, 8.05, 12.6], [-2.43, 9.18, 13.74], [0.82, 2.3, 13.76], [0.0, 4.61, 14.91], [0.0, 18.35, 14.94], [2.42, 5.74, 14.84], [-2.41, 12.64, 14.86], [-0.7, 16.04, 16.11], [-4.07, 9.08, 16.09], [-3.35, 11.48, 17.04], [3.31, 6.9, 17.04], [-0.92, 10.44, 17.12], [0.72, 3.48, 17.25], [-2.81, 13.77, 18.39], [1.02, 6.85, 18.34], [-6.37, 9.17, 19.66], [0.17, 4.68, 19.6], [-3.99, 10.82, 19.53], [4.33, 7.92, 19.19], [-0.93, 7.73, 6.67], [2.94, 9.26, 6.83], [3.31, 11.48, 8.16], [-3.17, 7.04, 8.12], [-0.76, 1.18, 8.04], [1.05, 12.82, 7.93], [-2.38, 4.69, 9.03], [0.78, 16.12, 8.95], [-0.02, 9.2, 10.35], [0.04, 13.81, 10.25], [2.37, 10.35, 10.32], [-2.43, 8.08, 10.4], [-0.82, 2.36, 11.43], [2.48, 13.79, 11.38], [-3.25, 6.89, 12.6], [3.25, 11.48, 12.6], [-0.82, 5.73, 12.6], [-5.67, 8.05, 12.6], [4.07, 9.18, 13.74], [0.82, 11.48, 13.76], [0.01, 13.79, 14.88], [-0.02, 9.18, 14.9], [2.45, 14.9, 14.88], [-2.39, 3.42, 14.88], [-0.8, 6.88, 16.1], [2.41, 9.23, 16.02], [3.26, 11.52, 17.15], [-3.23, 6.75, 17.2], [5.65, 10.28, 17.3], [0.77, 12.71, 17.22], [-2.48, 4.5, 18.72], [0.88, 15.86, 18.59], [-0.07, 9.16, 19.24], [-0.4, 13.53, 19.52], [2.14, 10.54, 19.3], [-2.23, 7.69, 19.46], [1.97, 5.9, 33.65], [-0.56, 6.42, 33.62], [0.52, 4.88, 31.48], [0.88, 7.43, 30.86], [1.6, 3.35, 29.26], [1.96, 5.91, 28.52], [3.05, 4.37, 26.43], [0.52, 4.88, 26.39], [1.62, 3.37, 24.32], [1.98, 5.91, 23.48], [0.53, 4.86, 21.96], [0.81, 7.41, 21.3], [-2.36, 12.02, 33.65], [1.6, 3.36, 33.62], [-3.81, 11.01, 31.48], [3.05, 4.37, 30.86], [-2.73, 9.48, 29.26], [-2.37, 12.03, 28.52], [-1.28, 10.5, 26.43], [-3.81, 11.0, 26.39], [-2.72, 9.49, 24.35], [-2.3, 12.06, 23.53], [-3.82, 10.99, 22.18], [-3.43, 13.47, 21.26], [-0.2, 8.96, 33.65], [-2.73, 9.48, 33.62], [-1.64, 7.94, 31.48], [-1.28, 10.5, 30.86], [-0.56, 6.42, 29.26], [-0.2, 8.97, 28.52], [0.88, 7.44, 26.43], [-1.64, 7.94, 26.39], [-0.54, 6.41, 24.32], [-0.18, 8.99, 23.59], [-1.65, 7.95, 22.13], [-1.35, 10.47, 21.31], [-0.92, 3.86, 33.65], [3.04, 13.56, 33.62], [4.13, 12.03, 31.48], [-2.0, 5.39, 30.86], [5.21, 10.5, 29.26], [-0.92, 3.86, 28.52], [0.16, 2.33, 26.43], [4.13, 12.02, 26.39], [5.2, 10.49, 24.35], [-0.9, 3.86, 23.55], [4.18, 12.02, 21.95], [-2.03, 5.41, 21.45], [-5.25, 9.98, 33.65], [5.21, 10.5, 33.62], [6.3, 8.96, 31.48], [0.16, 2.33, 30.86], [0.88, 16.62, 29.26], [-5.25, 9.99, 28.52], [-4.17, 8.46, 26.43], [6.3, 8.96, 26.39], [0.86, 16.61, 24.34], [-5.27, 9.98, 23.68], [6.31, 9.0, 22.08], [0.2, 2.32, 21.39], [-3.08, 6.92, 33.65], [0.88, 16.62, 33.62], [1.97, 15.09, 31.48], [-4.17, 8.45, 30.86], [3.05, 13.56, 29.26], [-3.09, 6.93, 28.52], [-2.0, 5.39, 26.43], [1.97, 15.09, 26.39], [3.05, 13.55, 24.34], [-3.11, 6.92, 23.62], [1.96, 15.11, 21.95], [-4.17, 8.46, 21.47], [4.86, 7.94, 33.65], [2.32, 8.46, 33.62], [3.41, 6.92, 31.48], [3.77, 9.48, 30.86], [-2.01, 14.58, 29.26], [4.85, 7.95, 28.52], [-0.56, 15.6, 26.43], [3.41, 6.92, 26.39], [-2.0, 14.57, 24.3], [4.81, 7.91, 23.51], [3.37, 6.89, 21.79], [3.79, 9.49, 21.47], [0.53, 14.07, 33.65], [-2.01, 14.58, 33.62], [-0.92, 13.05, 31.48], [-0.56, 15.6, 30.86], [0.16, 11.52, 29.26], [0.52, 14.07, 28.52], [1.6, 12.54, 26.43], [-0.92, 13.05, 26.39], [0.17, 11.53, 24.32], [0.51, 14.06, 23.49], [-0.88, 13.04, 21.84], [-0.54, 15.69, 21.31], [2.69, 11.0, 33.65], [0.16, 11.52, 33.62], [1.24, 9.98, 31.48], [1.61, 12.54, 30.86], [2.32, 8.46, 29.26], [2.68, 11.01, 28.52], [3.77, 9.48, 26.43], [1.24, 9.98, 26.39], [2.32, 8.45, 24.32], [2.68, 11.01, 23.52], [1.2, 9.97, 21.92], [1.7, 12.55, 21.34]], "relaxed_positions_A": [[-0.93, 16.91, 6.67], [-3.56, 9.26, 6.83], [-3.19, 11.48, 8.16], [3.33, 7.04, 8.12], [-0.76, 10.36, 8.04], [1.05, 3.63, 7.93], [-2.38, 13.87, 9.03], [0.78, 6.94, 8.95], [6.47, 9.2, 10.35], [0.04, 4.62, 10.25], [-4.12, 10.35, 10.32], [4.07, 8.08, 10.4], [-0.82, 11.54, 11.43], [2.48, 4.61, 11.38], [3.25, 6.89, 12.6], [-3.25, 11.48, 12.6], [-0.82, 14.91, 12.6], [0.82, 8.05, 12.6], [-2.43, 9.18, 13.74], [0.82, 2.3, 13.76], [0.01, 4.61, 14.89], [0.02, 18.36, 14.95], [2.45, 5.73, 14.85], [-2.38, 12.63, 14.85], [-0.67, 16.06, 16.14], [-4.07, 9.08, 16.09], [-3.33, 11.48, 17.04], [3.31, 6.9, 17.05], [-0.9, 10.42, 17.1], [0.75, 3.51, 17.21], [-2.77, 13.77, 18.4], [1.06, 6.84, 18.4], [-6.37, 9.23, 19.67], [0.2, 4.65, 19.63], [-4.01, 10.85, 19.55], [4.39, 7.92, 19.17], [-0.93, 7.73, 6.67], [2.94, 9.26, 6.83], [3.31, 11.48, 8.16], [-3.17, 7.04, 8.12], [-0.76, 1.18, 8.04], [1.05, 12.82, 7.93], [-2.38, 4.69, 9.03], [0.78, 16.12, 8.95], [-0.02, 9.2, 10.35], [0.04, 13.81, 10.25], [2.37, 10.35, 10.32], [-2.43, 8.08, 10.4], [-0.82, 2.36, 11.43], [2.48, 13.79, 11.38], [-3.25, 6.89, 12.6], [3.25, 11.48, 12.6], [-0.82, 5.73, 12.6], [-5.67, 8.05, 12.6], [4.07, 9.18, 13.74], [0.82, 11.48, 13.76], [0.03, 13.81, 14.87], [-0.01, 9.18, 14.9], [2.46, 14.93, 14.87], [-2.4, 3.45, 14.87], [-0.76, 6.86, 16.13], [2.42, 9.22, 16.02], [3.28, 11.53, 17.12], [-3.21, 6.76, 17.23], [5.67, 10.33, 17.28], [0.77, 12.7, 17.16], [-2.46, 4.48, 18.72], [0.91, 15.86, 18.65], [-0.04, 9.22, 19.28], [-0.34, 13.53, 19.52], [2.18, 10.57, 19.26], [-2.16, 7.69, 19.5], [1.94, 5.88, 33.74], [-0.59, 6.4, 33.71], [0.49, 4.87, 31.57], [0.85, 7.42, 30.95], [1.57, 3.34, 29.34], [1.93, 5.89, 28.61], [3.02, 4.36, 26.52], [0.49, 4.86, 26.48], [1.59, 3.35, 24.4], [1.95, 5.89, 23.53], [0.51, 4.85, 21.99], [0.77, 7.4, 21.32], [-2.39, 12.01, 33.74], [1.57, 3.34, 33.71], [-3.84, 10.99, 31.57], [3.02, 4.36, 30.95], [-2.76, 9.46, 29.34], [-2.4, 12.01, 28.61], [-1.31, 10.48, 26.52], [-3.84, 10.99, 26.48], [-2.74, 9.47, 24.42], [-2.32, 12.05, 23.58], [-3.85, 10.98, 22.25], [-3.45, 13.43, 21.25], [-0.22, 8.95, 33.74], [-2.76, 9.46, 33.71], [-1.67, 7.93, 31.57], [-1.31, 10.48, 30.95], [-0.59, 6.4, 29.34], [-0.23, 8.95, 28.61], [0.85, 7.42, 26.52], [-1.67, 7.93, 26.48], [-0.57, 6.4, 24.41], [-0.2, 8.99, 23.64], [-1.68, 7.93, 22.21], [-1.41, 10.44, 21.35], [-0.95, 3.84, 33.74], [3.02, 13.55, 33.71], [4.1, 12.01, 31.57], [-2.03, 5.38, 30.95], [5.18, 10.48, 29.34], [-0.95, 3.85, 28.61], [0.13, 2.32, 26.52], [4.1, 12.01, 26.48], [5.17, 10.47, 24.41], [-0.93, 3.84, 23.61], [4.15, 11.99, 21.97], [-2.04, 5.39, 21.47], [-5.28, 9.97, 33.74], [5.18, 10.48, 33.71], [6.27, 8.95, 31.57], [0.13, 2.31, 30.95], [0.85, 16.6, 29.34], [-5.28, 9.97, 28.61], [-4.2, 8.44, 26.52], [6.27, 8.95, 26.48], [0.82, 16.59, 24.4], [-5.3, 9.96, 23.74], [6.27, 8.98, 22.11], [0.18, 2.31, 21.44], [-3.11, 6.9, 33.74], [0.85, 16.61, 33.71], [1.94, 15.07, 31.57], [-4.2, 8.44, 30.95], [3.02, 13.54, 29.34], [-3.12, 6.91, 28.61], [-2.03, 5.38, 26.52], [1.94, 15.07, 26.48], [3.01, 13.53, 24.4], [-3.15, 6.89, 23.69], [1.94, 15.09, 21.97], [-4.18, 8.46, 21.49], [4.83, 7.92, 33.74], [2.29, 8.44, 33.71], [3.38, 6.91, 31.57], [3.74, 9.46, 30.95], [-2.03, 14.56, 29.34], [4.82, 7.93, 28.61], [-0.59, 15.58, 26.52], [3.38, 6.91, 26.48], [-2.03, 14.55, 24.38], [4.77, 7.89, 23.56], [3.34, 6.86, 21.81], [3.74, 9.45, 21.48], [0.5, 14.05, 33.74], [-2.04, 14.57, 33.71], [-0.95, 13.03, 31.57], [-0.59, 15.58, 30.95], [0.13, 11.5, 29.34], [0.49, 14.05, 28.61], [1.58, 12.52, 26.52], [-0.95, 13.03, 26.48], [0.15, 11.52, 24.4], [0.47, 14.03, 23.52], [-0.9, 13.03, 21.82], [-0.57, 15.66, 21.33], [2.66, 10.99, 33.74], [0.13, 11.5, 33.71], [1.22, 9.97, 31.57], [1.58, 12.52, 30.95], [2.3, 8.44, 29.34], [2.66, 10.99, 28.61], [3.74, 9.46, 26.52], [1.21, 9.97, 26.48], [2.29, 8.43, 24.4], [2.65, 10.98, 23.55], [1.17, 9.95, 21.9], [1.66, 12.53, 21.36]], "largest_force_eV_per_A": 0.025}, "notes_on_the_results": {"warnings": ["Alone, the slab of PdSb₂ has rearranged, moving an atom of Pd by 2.8 Å. Its bare levels are that slab's, and the work is measured against it.", "Alone, the slab of HfSi₂ has rearranged, moving an atom of Si by 1.6 Å. Its bare levels are that slab's, and the work is measured against it."]}, "run_times": ["structure search with the learned potential PET-MAD and D3 (180 atoms): 721 s on 16 vCPUs (AMD EPYC).", "r²SCAN+rVV10 relaxation of a slab in our DFT code, 7 runs (72 to 180 atoms): 110 to 720 s each on 16 vCPUs (AMD EPYC).", "r²SCAN+rVV10 single point of a slab in our DFT code, 3 runs (180 atoms): 367 to 526 s each on 60 vCPUs (AMD EPYC, Intel Xeon).", "r²SCAN+rVV10 single point of a slab in our DFT code, 4 runs (72 to 108 atoms): 149 to 190 s each on 16 vCPUs (AMD EPYC, Intel Xeon)."]}